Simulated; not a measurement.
{"formula": "Li4PtIrO6", "space_group": "C2", "property": "electric field gradients and quadrupole couplings", "method": {"name": "r²SCAN", "program": "dft", "known_error": "These runs use the DFT code's usual PAW data, as the ground state did."}, "notes": ["The gradients are for atoms at rest. Vzz is the tensor's principal value of largest size. A coupling is the size of eQVzz/h, for the isotope's tabulated quadrupole moment Q (Stone, IAEA, INDC(NDS)-0833, 2021). A site's number counts its element's sites in the structure's order.", "Spin–orbit coupling is left out, which can move the gradients at and beside Pt and Ir. In our tests it moved some heavy elements' by next to nothing, and Bi's in Bi₂Se₃ by over half.", "The gradients are those of the magnetic state, whose order, uneven filling of the orbitals or slight distortion can give a site a gradient or an asymmetry that the structure's symmetry forbids. Where it makes a site's atoms differ, the largest is given. An NQR line leaves out the hyperfine field of that order, which would split it.", "The gradient at Ir depends on how its open d shell is filled, which spin–orbit coupling, left out here, can change. In our tests on four salts of Fe with nearly degenerate d orbitals, the splittings were mostly 1.6 to 3 times too large.", "The remaining notes are on the crystal's structure and ground state.", "The magnetic orders were compared without spin–orbit coupling, which is strong on Ir, and can change which is lowest.", "r²SCAN can choose the wrong magnetic order, or give one to a crystal that really has none."], "caution": "Some of these results are doubtful; see the notes after them.", "structure": {"cell": {"a": 5.255, "b": 8.854, "c": 5.09, "beta": 110.52}, "sites": [["Li", "2a", 0, 0, 0], ["Li", "2a", 0, 0.3187, 0], ["Li", "2a", 0, 0.6686, 0], ["Li", "2b", 0, 0.1674, 0.5], ["Pt", "2b", 0, 0.497, 0.5], ["Ir", "2b", 0, 0.8308, 0.5], ["O", "4c", 0.2389, 0.6646, 0.7394], ["O", "4c", 0.2503, 0.8365, 0.2653], ["O", "4c", 0.2482, 0.4864, 0.2724]], "relaxed_in": "r²SCAN", "starting_structure": "a calculated one from the Open Quantum Materials Database"}, "values": {"sites": {"Li1": {"Vzz_1e21_V_per_m2": 0.115, "asymmetry": 0.28, "isotope": "7Li", "quadrupole_coupling_size_MHz": 0.111, "highest_NQR_line_MHz": 0.056}, "Li2": {"Vzz_1e21_V_per_m2": 0.049, "asymmetry": 0.73, "isotope": "7Li", "quadrupole_coupling_size_MHz": 0.047, "highest_NQR_line_MHz": 0.026}, "Li3": {"Vzz_1e21_V_per_m2": -0.112, "asymmetry": 0.22, "isotope": "7Li", "quadrupole_coupling_size_MHz": 0.109, "highest_NQR_line_MHz": 0.055}, "Li4": {"Vzz_1e21_V_per_m2": 0.018, "asymmetry": 0.48, "isotope": "7Li", "quadrupole_coupling_size_MHz": 0.017, "highest_NQR_line_MHz": 0.009}, "Pt": {"Vzz_1e21_V_per_m2": null}, "Ir": {"Vzz_1e21_V_per_m2": -31.6, "asymmetry": 0.01, "Vzz_axis": "towards a neighbouring O", "isotope": "191Ir", "quadrupole_coupling_size_MHz": 623, "highest_NQR_line_MHz": 312}, "O1": {"Vzz_1e21_V_per_m2": -12.2, "asymmetry": 0.45, "isotope": "17O", "quadrupole_coupling_size_MHz": 7.55, "highest_NQR_line_MHz": 2.18}, "O2": {"Vzz_1e21_V_per_m2": -12.4, "asymmetry": 0.52, "isotope": "17O", "quadrupole_coupling_size_MHz": 7.68, "highest_NQR_line_MHz": 2.2}, "O3": {"Vzz_1e21_V_per_m2": -7.98, "asymmetry": 0.87, "isotope": "17O", "quadrupole_coupling_size_MHz": 4.94, "highest_NQR_line_MHz": 1.33}}}, "ground_state": {"method": "r²SCAN", "program": "dft", "energy_above_hull_meV_per_atom": 28, "magnetic_order": "antiferromagnetic"}, "notes_on_the_results": {"notes": ["In 10²¹ V/m², Vzz comes out as −3.45 (asymmetry 0.80) at Pt. That isn't given as a value, since it's what is left of large parts that cancel, on which our codes have disagreed.", "By Löwdin's projections in the DFT code, Ir's d orbitals hold 7.07 electrons, and dxy + dx²−y² − (dxz + dyz)/2 − dz² is −0.54, with z along the axis of Vzz. These counts move charge from anions to cations, so they compare only between sites with like neighbours, and to about 0.03 electron. A positive imbalance makes Vzz more positive, but uneven p orbitals, which aren't counted, often outweigh it.", "The gradient at Ir is less sure than the known error says.", "Where the asymmetry is near 1, Vzz's sign and axis say little.", "The remaining notes are on the crystal's structure and ground state.", "Without a U, the gap in r²SCAN of a compound with moments on an open d shell can be several times too narrow.", "We don't give the band gap with spin–orbit coupling, which is in doubt."]}, "run_times": {"this_property": ["r²SCAN single point with electric field gradients (24 atoms, 196 k-points, spin-polarised): 78 s on 4 vCPUs (Intel Xeon).", "r²SCAN single point (24 atoms, 196 k-points, spin-polarised): 49 s on 16 vCPUs (Intel Xeon).", "Together these used 18 vCPU-minutes."]}}